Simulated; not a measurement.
{"formula": "Ni3Ga2Al", "space_group": "P4/mmm", "property": "optical response and colour of a metal", "method": {"name": "r²SCAN", "program": "dft", "known_error": "In our tests on 21 metals, its reflectance near 633 nm missed the measured one by 4 percentage points in the median, but by 19 to 28 in copper, TiN and AuAl₂, and in an earlier test by 38 in VN."}, "notes": ["The spectrum is that of independent particles, without local fields or spin–orbit coupling. The free electrons' damping isn't calculated, but taken as 0.1 eV. The transitions between bands are smeared by 0.1 eV, and their lifetimes, which would smooth peaks and dips, are left out.", "A reflectance is a flat surface's at normal incidence, and the colour is that of its mirror reflection in daylight. They and ε are means over polarisations. The film is free-standing and has that mean ε, and the sunlight is AM1.5G. The sphere is far smaller than the wavelength, and a value for a range is a mean over photon energy. The dip is the lowest clear local minimum from 390 to 750 nm, and its place is only rough.", "The lowest plasmon is taken as the first energy at which ε₁ rises through zero with an ε₂ under 2, or under 5 if that zero is sharp. The strongest peak of energy loss can lie far higher. Over 8 eV ε₁ often grazes zero, so the plasmon can be many eV wide, and another zero could have counted. Its energy hasn't been tested against measurement."], "structure": {"cell": {"a": 2.882, "c": 8.564}, "sites": [["Ni", "1a", 0, 0, 0], ["Ni", "2g", 0, 0, 0.3341], ["Ga", "2h", 0.5, 0.5, 0.1679], ["Al", "1d", 0.5, 0.5, 0.5]], "relaxed_in": "r²SCAN", "starting_structure": "a calculated one from the Alexandria database"}, "values": {"unscreened_plasma_energy_of_free_electrons_eV": 7.0, "least_unscreened_plasma_energy_over_polarisations_eV": 6.69, "polarisation_of_plasmon_and_onset": "none, as they are those of the mean ε", "lowest_plasmon_eV": 17.9, "interband_onset_eV": null, "reflectance_percent": {"450 nm": 44, "550 nm": 41, "633 nm": 35, "650 nm": 36}, "permittivity_at_633_nm": {"ε1": 1.5, "ε2": 7.9}, "dip_in_reflectance": {"wavelength_nm": 620, "reflectance_percent": 35}, "interband_ε2": {"0.5 eV": 8.5, "0.75 eV": 2.7, "1 eV": 2.0, "1.25 eV": 3.8, "1.5 eV": 4.6, "2 eV": 7.7, "3 eV": 9.0, "5 eV": 7.4}, "colour_CIELAB": {"L*": 70, "a*": -5, "b*": -5, "C*": 7}, "sunlight_absorbed_by_an_opaque_piece_percent": 38, "daylight_through_a_10_nm_film_percent": 38, "width_of_hyperbolic_range_eV": 0.0, "absorption_of_a_small_sphere_in_water_um2_per_um3": {"400 to 700 nm": 21, "700 to 1350 nm": 10}, "mean_interband_ε2_from_800_to_2500_nm": 3.6}, "ground_state": {"method": "r²SCAN", "program": "dft", "energy_above_hull_meV_per_atom": 24, "magnetic_order": "none"}, "notes_on_the_results": {"notes": ["The free electrons' plasma energy is 7.00 eV (7.1 across c and 6.7 along c). The mean ε₁ first rises through zero at 1.87 eV, but with an ε₂ of 7.4 that is too damped to count as a plasmon. The lowest zero that is sharp, or has little loss, is the plasmon at 17.90 eV.", "Up to 8 eV, the mean ε₂ of the transitions between bands has local peaks of 13 at 2.4 eV, 19 at 4.4 eV and 14 at 5.7 eV. It is already over 1 at 0.3 eV, the lowest energy that is looked at, so no onset is given. A clear window, in which it stays under 1 just above the plasmon, is looked for only where the plasmon lies under 5 eV.", "At 633 nm, depending on the polarisation, it reflects 36% across c and 33% along c, a contrast of 3 points.", "Between 0.5 and 5 eV, a small sphere of it in water absorbs with its most prominent peak at 4.87 eV, where its cross-section for each volume is 53 μm² per μm³ and ε is −0.14 + 8.1i for the polarisation that absorbs most. The sphere's plasmon needs ε₁ near −3.5 and a small ε₂.", "From 2.59 eV to 2.84 eV, ε₁ is negative for one polarisation and positive for another, and that is the widest of several such stretches. But to count as hyperbolic it has to be larger in size than ε₂ in both, and no such range is 0.05 eV wide. Within that stretch it comes nearest at 2.68 eV, where ε is −0.36 + 11i across c and 1.3 + 12i along c."]}, "run_times": {"this_property": ["r²SCAN single point with independent-particle optics (6 atoms, 864 k-points, 432-point k-mesh for the optics, 82 bands, k·p interpolation between the k-points): 57 s on 4 vCPUs (AMD EPYC)."]}}